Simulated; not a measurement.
{"material": "amorphous SiO₂/largely crystalline HfO₂ with an oxide layer of 75% Ga and 25% W", "family": "dipole layers between amorphous silica and largely crystalline hafnia", "design": {"dopant": "W", "codopant": "Ga", "share": 75}, "added_cations_1e14_per_cm2": {"Ga": 5.44, "W": 1.81}, "method": "Learned potentials made this structure. NEP89 quenched the two films, and PET-MAD relaxed them, and then, with every mass set to 25 u, melted the middle of the stack at 5000 K, held it at 3200 K for 4.5 ps, cooled it to 1400 K in 9 ps and then to 100 K, and relaxed it. r²SCAN at 500 eV (PAW, Γ point, dipole correction) then relaxed it for up to 12 steps, towards 0.12 eV/Å. Atoms tagged 0 stayed where the potentials put them, and those tagged 2 moved as one body. The undoped stacks' and crystalline oxides' values were calculated beforehand in the DFT code, with the same PAW files. A threshold shift is the vacuum step of a blank, which is the same stack with a layer of HfO₂, less this stack's.", "check_against_measurements": "This method missed its check: for six elements, differences between mean shifts were 0.32 V off, where 0.25 was allowed and predicting no change gives 0.44. That supports a large change's direction, and not its size. The other quantities are unchecked. No measured shift was compared for Ga. No measured shift was compared for W.", "limits": "There is no silicon channel, gate metal or fixed charge, and the layer was put at the interface by hand. The potentials have no explicit long-range electrostatics. PET-MAD's energies favour large dipoles more than r²SCAN's do, so it probably exaggerates differences between layers. The slab's free faces can set its gap. The melt's height is fixed by an assumed volume for each oxide, which the added thickness mostly repeats.", "note": "This is one small glass. Its step scatters from glass to glass by 0.6 to 1.2 V, depending on the layer, so only the mean of many is a prediction. A state's shares are as the DFT code divides it among the atoms, and another division would give other shares.", "zero_of_the_shifts": "The blank only adds HfO₂ to HfO₂, which should shift nothing, yet its vacuum step lies 0.26 ± 0.05 V from that of the stack with no layer, for an unknown cause. So the zero of these shifts is unsure by about that much, and those from the blank were mostly more negative than the measured ones.", "threshold_shift_of_all_cells_V": {"mean": 0.185, "standard_error": 0.071, "cells": 127, "mean_from_the_stack_with_no_layer": 0.453}, "r2SCAN": {"vacuum_step_hafnia_less_silica_eV": -1.524, "slab_gap_eV": 3.144, "highest_filled_state_shares": {"O": 0.95, "Si": 0.0, "Hf": 0.05, "Ga": 0.0, "W": 0.0}, "lowest_empty_state_shares": {"O": 0.4, "Si": 0.02, "Hf": 0.01, "Ga": 0.01, "W": 0.55}, "threshold_shift_V": 0.023, "largest_force_left_eV_per_angstrom": 0.051, "dopants": {"Ga": {"effective_coordination_number": 4.43, "oxygen_bond_angstrom": 1.89, "share_of_its_oxygens_on_Si": 0.27, "share_of_its_oxygens_on_Hf": 0.68}, "W": {"effective_coordination_number": 4.79, "oxygen_bond_angstrom": 1.857, "share_of_its_oxygens_on_Si": 0.36, "share_of_its_oxygens_on_Hf": 0.36}}, "Si_O_Si_bridges": 40, "oxygens_on_one_Si": 17, "O_O_bonds": 0}, "structure_from_the_learned_potentials": {"cell_angstrom": [10.5, 10.5, 29.0], "elements": "O Si O O O O Si O O O Si O O O Si O O Si O Si O Si O O O Si O Si Si O Si Si O O O O Si O O O O O Si O O O O O Si Si Si Si O O O O O O O O Si O O Si Si Si O O Si O Si O O Hf O Hf Hf Hf Hf O Hf O Hf Hf O O Hf O Hf O Hf O Hf O O Hf O O O Hf O Hf O O O O O O O O O O Hf O O O O O O O O O O O Hf Hf Hf O Hf O O Hf O O O O Hf O Hf O Hf O O O O O Ga Ga W Ga O Ga O O O W Ga O O O O O O Ga O O O", "tags": "01010000100110100100010101110100001000111101111011010101101111101001001111221122122112121211222211111221222112212122211112221221111212111222212111111111111111111111111", "positions_angstrom": [[2.121, 7.28, 5.182], [5.703, 8.203, 9.768], [10.264, 1.556, 7.917], [6.073, 4.829, 18.518], [2.691, 8.242, 7.671], [8.355, 8.876, 6.737], [4.831, 10.38, 6.066], [0.05, 10.174, 5.956], [10.022, 9.151, 14.349], [6.27, 8.581, 8.304], [0.687, 0.964, 6.693], [3.303, 8.589, 11.878], [1.514, 2.716, 9.759], [10.127, 7.461, 5.553], [2.939, 7.491, 10.692], [0.096, 8.623, 7.969], [5.405, 4.219, 6.332], [6.131, 5.394, 10.021], [1.073, 3.748, 7.522], [0.381, 2.865, 8.676], [3.674, 9.359, 5.487], [8.912, 3.882, 10.677], [3.021, 3.514, 5.659], [10.213, 7.553, 12.284], [0.8, 4.905, 5.198], [6.925, 2.929, 15.765], [6.597, 6.94, 10.319], [2.65, 2.95, 16.681], [0.868, 6.426, 5.766], [7.395, 4.364, 10.222], [1.425, 3.586, 5.947], [3.498, 0.993, 8.288], [4.831, 1.484, 5.592], [4.603, 10.494, 7.658], [7.911, 8.597, 12.803], [6.742, 6.724, 6.575], [9.913, 8.779, 6.507], [4.023, 2.496, 7.89], [3.295, 0.956, 9.917], [3.175, 3.231, 11.615], [9.754, 10.269, 11.943], [9.525, 5.048, 11.628], [6.857, 8.356, 6.819], [5.107, 4.909, 11.183], [2.744, 5.953, 11.159], [9.68, 3.766, 9.268], [5.568, 9.457, 10.825], [1.055, 6.288, 7.384], [3.634, 4.774, 11.818], [9.965, 6.034, 12.829], [1.317, 7.613, 8.274], [9.475, 8.918, 12.798], [0.813, 2.128, 5.544], [8.966, 5.952, 14.088], [2.126, 0.716, 7.436], [3.878, 1.932, 16.119], [3.946, 0.665, 12.546], [6.137, 9.443, 5.823], [9.21, 2.419, 11.4], [1.55, 7.672, 9.87], [4.526, 9.698, 12.075], [1.269, 1.36, 11.839], [3.496, 5.172, 13.403], [5.452, 5.758, 6.945], [10.172, 1.333, 12.215], [3.242, 7.932, 6.154], [4.287, 6.706, 6.338], [4.189, 7.633, 9.687], [4.372, 2.923, 6.347], [5.309, 5.519, 8.552], [2.405, 1.992, 10.881], [0.464, 0.083, 16.356], [4.3, 9.88, 20.169], [10.03, 1.859, 15.716], [2.57, 3.332, 21.797], [4.32, 4.746, 22.283], [4.212, 5.752, 18.739], [9.589, 3.126, 19.619], [4.32, 9.993, 22.296], [6.074, 5.858, 22.002], [6.162, 3.128, 19.597], [9.569, 3.328, 21.801], [0.82, 4.743, 22.283], [2.831, 8.517, 19.64], [4.498, 1.981, 19.233], [2.57, 0.606, 22.0], [9.348, 8.5, 19.726], [4.319, 8.619, 23.768], [0.708, 0.453, 18.483], [7.816, 3.37, 23.755], [4.692, 0.854, 14.485], [6.755, 2.463, 17.333], [9.571, 2.077, 23.385], [2.569, 8.58, 21.813], [4.316, 3.374, 23.754], [0.821, 9.991, 22.296], [9.871, 1.999, 17.918], [7.851, 1.947, 19.606], [2.434, 9.868, 18.197], [0.764, 5.655, 18.285], [6.233, 10.402, 18.25], [7.822, 4.744, 22.286], [0.82, 6.178, 23.814], [7.748, 9.676, 20.284], [4.321, 0.935, 23.813], [6.067, 3.333, 21.799], [6.068, 8.581, 21.813], [0.943, 4.401, 19.964], [7.817, 8.685, 15.727], [0.821, 0.933, 23.815], [0.823, 3.372, 23.753], [9.319, 9.903, 18.228], [2.57, 7.324, 23.392], [0.819, 1.835, 20.024], [7.826, 6.177, 23.816], [9.57, 0.6, 22.005], [6.072, 0.606, 22.002], [7.594, 7.381, 19.179], [0.93, 5.541, 13.439], [5.422, 9.588, 13.481], [0.782, 9.51, 20.07], [9.571, 5.856, 21.998], [9.568, 8.577, 21.811], [4.32, 6.179, 23.812], [4.222, 0.34, 17.833], [7.819, 9.991, 22.298], [6.07, 2.081, 23.383], [10.359, 6.853, 19.474], [2.593, 2.929, 19.724], [8.468, 0.557, 16.202], [3.095, 4.347, 15.719], [2.571, 2.082, 23.382], [7.928, 4.472, 20.168], [2.569, 5.858, 21.998], [4.199, 4.322, 20.202], [4.553, 7.212, 20.029], [6.038, 8.76, 19.595], [7.82, 0.932, 23.818], [9.572, 7.324, 23.392], [0.82, 8.619, 23.768], [6.072, 7.327, 23.394], [4.515, 8.662, 17.997], [7.816, 8.618, 23.769], [5.634, 7.317, 14.866], [6.404, 1.728, 14.758], [0.656, 5.472, 16.065], [4.375, 8.046, 16.176], [7.805, 0.9, 17.968], [2.232, 5.593, 14.764], [6.799, 8.515, 14.169], [6.055, 4.184, 15.286], [6.187, 5.855, 15.876], [2.688, 4.156, 18.013], [8.56, 3.376, 15.588], [4.361, 9.936, 15.858], [9.499, 9.272, 16.132], [9.242, 5.206, 15.739], [7.845, 5.978, 16.682], [10.038, 1.647, 13.774], [4.749, 6.328, 16.922], [9.466, 4.637, 18.14], [2.42, 6.818, 18.569], [1.245, 2.804, 15.898], [7.828, 5.632, 18.578], [10.189, 7.858, 16.92], [2.785, 7.199, 15.258], [2.33, 1.786, 17.951]]}, "structure_after_r2SCAN": {"cell_angstrom": [10.5, 10.5, 29.0], "elements": "O Si O O O O Si O O O Si O O O Si O O Si O Si O Si O O O Si O Si Si O Si Si O O O O Si O O O O O Si O O O O O Si Si Si Si O O O O O O O O Si O O Si Si Si O O Si O Si O O Hf O Hf Hf Hf Hf O Hf O Hf Hf O O Hf O Hf O Hf O Hf O O Hf O O O Hf O Hf O O O O O O O O O O Hf O O O O O O O O O O O Hf Hf Hf O Hf O O Hf O O O O Hf O Hf O Hf O O O O O Ga Ga W Ga O Ga O O O W Ga O O O O O O Ga O O O", "tags": "01010000100110100100010101110100001000111101111011010101101111101001001111221122122112121211222211111221222112212122211112221221111212111222212111111111111111111111111", "positions_angstrom": [[2.121, 7.28, 5.182], [5.676, 8.083, 9.727], [10.264, 1.556, 7.917], [5.935, 4.332, 18.357], [2.691, 8.242, 7.671], [8.355, 8.876, 6.737], [4.831, 10.38, 6.066], [0.05, 10.174, 5.956], [9.888, 8.812, 14.18], [6.27, 8.581, 8.304], [0.687, 0.964, 6.693], [3.266, 8.322, 11.869], [1.488, 2.733, 9.786], [10.127, 7.461, 5.553], [2.917, 7.29, 10.638], [0.096, 8.623, 7.969], [5.405, 4.219, 6.332], [6.105, 5.286, 10.002], [1.073, 3.748, 7.522], [0.381, 2.865, 8.676], [3.674, 9.359, 5.487], [8.804, 3.634, 10.586], [3.021, 3.514, 5.659], [10.078, 7.215, 12.162], [0.8, 4.905, 5.198], [6.816, 2.514, 15.63], [6.579, 6.83, 10.309], [2.522, 2.511, 16.51], [0.868, 6.426, 5.766], [7.312, 4.185, 10.146], [1.425, 3.586, 5.947], [3.498, 0.993, 8.288], [4.831, 1.484, 5.592], [4.603, 10.494, 7.658], [7.788, 8.33, 12.639], [6.742, 6.724, 6.575], [9.913, 8.779, 6.507], [4.023, 2.496, 7.89], [3.254, 0.904, 9.896], [3.141, 3.049, 11.653], [9.697, 9.942, 11.753], [9.402, 4.69, 11.642], [6.857, 8.356, 6.819], [5.078, 4.78, 11.158], [2.7, 5.734, 11.035], [9.628, 3.717, 9.215], [5.491, 9.326, 10.778], [1.055, 6.288, 7.384], [3.597, 4.603, 11.764], [9.858, 5.722, 12.774], [1.317, 7.613, 8.274], [9.359, 8.609, 12.624], [0.813, 2.128, 5.544], [8.877, 5.644, 14.041], [2.126, 0.716, 7.436], [3.81, 1.57, 16.007], [3.842, 0.395, 12.516], [6.137, 9.443, 5.823], [9.098, 2.104, 11.172], [1.528, 7.582, 9.863], [4.452, 9.456, 12.03], [1.156, 1.156, 11.703], [3.442, 5.031, 13.337], [5.452, 5.758, 6.945], [10.047, 1.029, 12.023], [3.242, 7.932, 6.154], [4.287, 6.706, 6.338], [4.165, 7.49, 9.642], [4.372, 2.923, 6.347], [5.309, 5.519, 8.552], [2.325, 1.88, 10.857], [0.339, -0.349, 16.174], [4.166, 9.347, 19.985], [9.907, 1.437, 15.534], [2.433, 2.758, 21.605], [4.183, 4.172, 22.091], [4.081, 5.235, 18.536], [9.468, 2.62, 19.426], [4.183, 9.42, 22.104], [5.937, 5.284, 21.811], [6.042, 2.607, 19.387], [9.432, 2.755, 21.609], [0.683, 4.17, 22.091], [2.684, 7.995, 19.452], [4.362, 1.466, 19.091], [2.433, 0.032, 21.808], [9.218, 7.996, 19.53], [4.182, 8.046, 23.576], [0.585, -0.033, 18.298], [7.679, 2.797, 23.564], [4.59, 0.505, 14.416], [6.629, 2.026, 17.196], [9.434, 1.504, 23.193], [2.432, 8.006, 21.621], [4.18, 2.8, 23.562], [0.684, 9.418, 22.104], [9.808, 1.564, 17.732], [7.742, 1.428, 19.419], [2.297, 9.375, 18.036], [0.639, 5.154, 18.14], [6.104, 9.905, 18.072], [7.685, 4.17, 22.094], [0.683, 5.604, 23.622], [7.614, 9.148, 20.092], [4.184, 0.361, 23.621], [5.93, 2.76, 21.607], [5.931, 8.008, 21.621], [0.804, 3.873, 19.782], [7.692, 8.271, 15.578], [0.684, 0.36, 23.623], [0.686, 2.799, 23.562], [9.178, 9.445, 18.05], [2.433, 6.751, 23.2], [0.697, 1.305, 19.857], [7.689, 5.604, 23.625], [9.433, 0.027, 21.813], [5.935, 0.033, 21.811], [7.46, 6.871, 18.999], [0.839, 5.221, 13.33], [5.342, 9.272, 13.409], [0.639, 8.982, 19.877], [9.434, 5.282, 21.807], [9.431, 8.004, 21.62], [4.183, 5.605, 23.62], [4.087, -0.158, 17.709], [7.682, 9.418, 22.106], [5.934, 1.508, 23.192], [10.218, 6.339, 19.314], [2.467, 2.404, 19.541], [8.352, 0.14, 16.047], [2.948, 3.932, 15.536], [2.434, 1.509, 23.19], [7.798, 3.941, 19.972], [2.432, 5.284, 21.806], [4.052, 3.807, 20.01], [4.426, 6.692, 19.815], [5.905, 8.23, 19.41], [7.684, 0.359, 23.626], [9.435, 6.75, 23.2], [0.683, 8.046, 23.576], [5.935, 6.753, 23.202], [4.38, 8.184, 17.823], [7.678, 8.044, 23.578], [5.522, 6.928, 14.686], [6.342, 1.297, 14.638], [0.539, 5.038, 15.938], [4.256, 7.619, 16.014], [7.655, 0.401, 17.792], [2.116, 5.257, 14.67], [6.696, 8.146, 14.019], [5.943, 3.753, 15.112], [6.058, 5.437, 15.665], [2.553, 3.664, 17.838], [8.444, 2.962, 15.465], [4.223, 9.532, 15.736], [9.375, 8.849, 15.971], [9.121, 4.793, 15.648], [7.682, 5.541, 16.533], [9.848, 1.306, 13.583], [4.64, 5.875, 16.743], [9.325, 4.17, 17.94], [2.284, 6.312, 18.39], [1.139, 2.339, 15.7], [7.68, 5.128, 18.401], [10.066, 7.429, 16.748], [2.611, 6.862, 15.24], [2.199, 1.298, 17.756]]}, "run_times": ["melt and quench of 2 cells with the learned potential PET-MAD, 64 runs (167 atoms): 2,090 to 6,713 s each on 4 vCPUs (AMD EPYC, Intel Xeon).", "r²SCAN relaxation, 127 runs (167 atoms): 114 to 1,337 s each on 16 vCPUs (AMD EPYC, Intel Xeon).", "HSE06 single point, 4 runs (167 atoms): 432 to 1,443 s each on 16 vCPUs (AMD EPYC, Intel Xeon)."]}